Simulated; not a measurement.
{"step": "SiH4* + F* → SiH3* + HF*", "face": "ZrSi₂(021)", "about": "Part of a network of reactions for the thermal atomic layer deposition of ZrSi2 on itself. The slab was cut from the crystal at rev-vdW-DF2's lattice (a = 3.698, b = 14.789, c = 3.674 Å), and is 8.9 Å thick, with its lowest 56% of atoms held and Si outermost. In rev-vdW-DF2 it had the lowest surface energy, by only 2.8%, of 36 endings of 9 low-index faces that aren't polar, each in its smallest cell, at chemical potentials midway between those of the film's equilibria with its two neighbouring solids. In rev-vdW-DF2's tests of this slab with Cl, CO and an adatom, a finer k-mesh than the energies' moved an energy of adsorption by up to 0.02 eV (1.3%), a wider cell (where the site was the same) by 0.03 eV (2.3%), and more held layers by 0.10 eV (7.1%), where the percentages are of those energies' mean size. By rev-vdW-DF2's static energies this ending would take up more Si even at the film's Si-poor limit, so a lone fragment here binds to a face that would probably be partly covered.", "method": "Plane-wave PAW DFT in our DFT code. rev-vdW-DF2 made the structures and vibrations, from starts that learned potentials proposed, and r²SCAN+rVV10, optB88-vdW and RPBE are single points on those structures. optB88-vdW is close kin to rev-vdW-DF2, so their agreement shows little, and RPBE has no dispersion, so it binds large fragments too weakly. A star marks what is adsorbed. Each fragment is alone in its cell on a clean face, where a film that grows is crowded and rough. Energies are electronic, with no zero-point energy unless they say so. The slab is Zr18Si36, with its lowest 30 atoms held, in a cell of 0.92 nm² by 27.5 Å, with a dipole correction. Its k-mesh is 2×2 shifted for structures and 3×3 for energies, which are extrapolated from a Gaussian smearing of 0.2 eV. Each energy had a search for lower electronic states. rev-vdW-DF2's also tested for a magnet, and the other methods have spin only where it found one. Wavenumbers are with the slab held still, so by the reduced mass the stretch of a bond to one of its atoms is too low, by up to about half where that atom is much the lighter. Reactants and products are each at their lowest found, and apart, from runs that aren't among those timed here. For a metal complex that any cycle doses, a whole silane, H2, O2, O3 and N2O, that is only among the forms in which it lands from the gas. Atoms count as bonded within 1.22 times the sum of their covalent radii plus 0.1 Å, and hollows of different stacking aren't told apart.", "search": "The learned potential PET-MAD began 36 scans and 80 guesses with the bonds half made, and refined the lowest, which it also tried at 24 other places. Another learned potential climbed from 32 copies of the lowest tops. DFT tried 2 of the lowest paths, and a lower one may exist. Moves between sites and conformers are taken to be faster than the step. One calculator jumped between all these structures, which is the likely cause of any warning on its trajectory's energy.", "known_errors": ["Against 15 barriers of small molecules on Ru, Rh, Ir and NiAl, derived from measurements (three are those of functionals that match molecular beams, one of them RPBE), the mean absolute error was 0.41 eV (46% of the mean size) in rev-vdW-DF2, 0.50 (55%) in r²SCAN+rVV10, 0.35 (39%) in optB88-vdW and 0.16 (18%) in RPBE. On average rev-vdW-DF2 put the 7 from the gas 0.56 eV (77%) too low, the 5 splittings on the surface 0.29 eV (31%) too low and the 3 recombinations 0.28 eV (22%) too high. In rev-vdW-DF2, 29 differences between them of over 0.2 eV (0.87 on average) were 58% off, and 86% had the right sign. So rev-vdW-DF2 missed our pass mark (0.2 eV and 25%, with differences under 50% off and 85% right in sign). RPBE met it. Trends between faces are barely tested. No measured case had a halogen, a precursor or a large ligand, or was on Mo or a silicide.", "A random 162 steps were searched again on PET-MAD alone, about three times as hard and from another seed. In rev-vdW-DF2 its top was over 0.1 eV lower (about 14% of a typical barrier) in 24, and that much higher in 11. Only 10 of the lower ones were converged saddles that lead to the products, and those were at most 0.5 eV lower.", "As a test of the program alone, VASP made r²SCAN+rVV10 single points on the same structures for 1099 steps of smaller fragments without spin. Its barriers differed from our DFT code's by a mean 0.004 eV (0.6% of their mean size), and by at most 0.03."], "outcome": "On the lowest proposed path DFT couldn't converge this step's saddle, so the barrier is only an estimate, which may be too high or too low. The top is no stationary point: DFT relaxed it with its reacting coordinates held where PET-MAD's path was highest, and with springs on any other bond within the adsorbate that was about to part. ", "reaction_energy_eV": {"rev-vdW-DF2": 0.25, "r²SCAN+rVV10": 0.23, "optB88-vdW": 0.37, "RPBE": 0.24, "range": "0.14 eV, 51% of their mean size (0.14 eV without RPBE)", "signs": "agree"}, "in_rev-vdW-DF2": {"apart": {"SiH4*": "Si to 1 Zr; H to 1 Zr", "F*": "F to 1 Si and 1 Zr", "HF*": "F to 1 Zr", "SiH3*": "Si to 1 Si and 1 Zr; H to 1 Zr"}, "at_the_top": {"bonds_to_the_slab_Å": {"Si1–Si(s)": [2.9], "Si1–Zr(s)": [2.97], "H3–Zr(s)": [1.96], "F6–Si(s)": [1.78], "F6–Zr(s)": [2.29]}, "own_bonds_Å": {"Si1–H2": 1.5, "Si1–H3": 1.82, "Si1–H4": 1.49, "Si1–H5": 1.51}, "bader_charge_e": -1.17, "bader_charges_e": {"Si1": 2.12, "H2": -0.64, "H3": -0.49, "H4": -0.65, "H5": -0.64, "F6": -0.87}, "work_function_eV": {"clean": 4.95, "with_it": 4.96}, "d_band_centre_of_the_bonded_atoms_when_clean_eV": 1.31, "largest_move_of_a_slab_atom_Å": 0.12, "wavenumbers_cm-1": "401i 68 93 142 219 240 286 387 461 538 780 830 913 945 1504 2065 2081 2139"}}, "notes": ["SiH4* is taken as it lands from the gas, with no full bond from its Si to the slab. A form with one may be much lower, and may be the one in which it lands on another face."], "run_times": ["a search for a fragment's poses with the learned potential PET-MAD (59 atoms): 126 s on 16 vCPUs (Intel Xeon).", "a search for a step's saddles with the learned potential PET-MAD (60 atoms): 2,060 s on 16 vCPUs (Intel Xeon).", "rev-vdW-DF2 search for a saddle and its ends in our DFT code, with the learned potential PET-MAD choosing the steps, 2 runs (60 atoms): 443 to 5,243 s each on 16 vCPUs (AMD EPYC, Intel Xeon).", "rev-vdW-DF2 relaxation of a slab in our DFT code (54 atoms): 18 s on 16 vCPUs (AMD EPYC).", "rev-vdW-DF2 single point on a slab in our DFT code, with a search for lower electronic states, 3 runs (54 to 60 atoms): 10 to 330 s each on 16 vCPUs (AMD EPYC, Intel Xeon).", "r²SCAN+rVV10 single point on a slab in our DFT code, with a search for lower electronic states, 2 runs (54 to 60 atoms): 43 to 227 s each on 16 vCPUs (AMD EPYC, Intel Xeon).", "optB88-vdW single point on a slab in our DFT code, with a search for lower electronic states, 2 runs (54 to 60 atoms): 22 to 75 s each on 16 vCPUs (AMD EPYC, Intel Xeon).", "RPBE single point on a slab in our DFT code, with a search for lower electronic states, 2 runs (54 to 60 atoms): 34 to 42 s each on 16 vCPUs (Intel Xeon).", "searches for saddles and their ends with a learned potential, and not DFT (60 atoms): 25 s on one shared H100.", "rev-vdW-DF2 force constants of an adsorbate by finite differences in our DFT code (60 atoms): 330 s on 16 vCPUs (AMD EPYC)."]}